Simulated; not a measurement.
{"formula": "V5Al2C3", "space_group": "R-3m", "property": "surface energy and work function", "of": {"face": "(1 0 -1 1)", "terminations": ["V, with C at 0.89 Å, Al at 1.56 Å, V at 1.80 Å and V at 2.27 Å beneath it as cut", "Al, with V at 0.72 Å, V at 0.95 Å, C at 1.49 Å, C at 1.85 Å and V at 2.27 Å beneath it as cut"]}, "method": {"name": "r²SCAN on a slab", "program": "dft", "known_error": "In our r²SCAN tests, work functions were 0.2 eV too low on average and up to 0.7 (37 faces of 16 crystals), and five elements' mean surface energies within 21% of measurement; compounds' are untested."}, "notes": ["The surface stress is rough: in our test on one face of a metal, it went from 0.8 to 1.9 N/m with the mesh and the thickness.", "The cut isn't flat, but goes round some atoms.", "The cut breaks 35.6 V–V (2.79 to 2.90 Å), 13.4 V–C (1.99 to 2.08 Å), 11.1 V–Al (2.73 Å) and 8.9 Al–Al (2.90 Å) bonds per nm², for the two new faces together.", "The slab's two sides differ, so its energy and stress are their means, and any pair of numbers is in the order of the terminations.", "The slab is bare and stoichiometric. A learned potential (PET-OMat) chose its cut and starting positions, from which r²SCAN relaxed it, with its middle held. A reconstruction may have been missed, and no other thickness was tried."], "structure": {"cell": {"a": 2.899, "c": 46.419}, "sites": [["V", "3a", 0, 0, 0], ["V", "6c", 0, 0, 0.1907], ["V", "6c", 0, 0, 0.2836], ["Al", "6c", 0, 0, 0.0962], ["C", "3b", 0, 0, 0.5], ["C", "6c", 0, 0, 0.3599]], "relaxed_in": "r²SCAN", "starting_structure": "a calculated one, made by putting other elements into a structure from the Materials Project or the Crystallography Open Database and relaxing it with the learned potential PET-OMat", "slab": {"atoms": 50, "thickness_A": 12.5, "surface_cell": {"a": 2.9, "b": 15.56, "gamma": 95.3}}}, "values": {"mean_surface_energy_J_per_m2": 2.49, "work_function_eV": [3.68, 4.3], "mean_tensile_surface_stress_averaged_over_directions_N_per_m": 2.0, "outer_atoms_move_out_from_slab_middle_A": [{"V": -0.25}, {"Al": -0.17}]}, "ground_state": {"method": "r²SCAN", "program": "dft", "energy_above_hull_meV_per_atom": 3, "magnetic_order": "none"}, "run_times": {"this_property": ["The learned potential PET-OMat, first guess at the structure, which DFT may not use (10 atoms): 8 s on 4 vCPUs (Intel Xeon).", "The learned potential PET-OMat, screening and relaxations of candidate slabs, 3 runs (at most 112 atoms): from 86 s (1 face) to 4.9 min (14 faces) on 16 vCPUs (AMD EPYC), summing to 8.3 min.", "r²SCAN relaxation in a fixed cell, 3 runs (cell with vacuum): from 7 s (10 atoms, 169 k-points, 4 steps) to 2.2 min (50 atoms, 39 k-points, 5 steps) on 16 vCPUs (AMD EPYC), summing to 3.0 min.", "r²SCAN single point (10 atoms, 361 k-points, cell with vacuum): 19 s on 4 vCPUs (AMD EPYC).", "r²SCAN single point, 5 runs: from 19 s (10 atoms, 1,805 k-points) to 2.0 min (50 atoms, 76 k-points, cell with vacuum) on 16 vCPUs, summing to 4.5 min.", "Together these used 4.3 vCPU-hours.", "These runs were for 3 cuts of its faces together."]}}